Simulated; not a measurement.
{"formula": "CaMg3Rh", "space_group": "P2_1/m", "property": "relaxed structure and formation energy", "method": {"name": "r²SCAN", "program": "dft", "known_error": "On alloys and other crystals with few anions or none in our tests, it missed measured formation enthalpies by 0.05 eV per atom and volumes by 1.5% on average. Its competing phases and elements may have used any of our builds. Put on one zero, their energies agreed within 0.13 meV per atom in nine of ten, but about one magnetic run in fifty ended in another state."}, "notes": ["A learned potential took the relaxation's first steps, and DFT finished it. No distortion of lower symmetry was looked for, except any that an order of spins or orbitals brings, so the crystal may be unstable against one.", "The hull is built from a list of measured and predicted phases of these elements, in the same method. Most of those were relaxed by a learned potential and then loosely by DFT, which in a few left the potential's cell as it was.", "In our tests the cohesive energies of 22 transition metals missed by 0.4 eV per atom on average, and a compound carries its elements' errors in proportion.", "The states at the Fermi level are averaged over about 0.1 eV.", "A label such as Mg1 counts that element's sites, in the structure's order.", "The formation energy is relative to fcc Ca, hcp Mg and fcc Rh.", "Our list of phases has no other structure of this formula, so none was compared."], "caution": "Some of these results are doubtful; see the notes after them.", "structure": {"cell": {"a": 5.588, "b": 6.005, "c": 7.221, "beta": 109.93}, "sites": [["Ca", "2e", 0.0852, 0.25, 0.3961], ["Mg", "2e", 0.026, 0.25, 0.8717], ["Mg", "4f", 0.4865, 0.0001, 0.2121], ["Rh", "2e", 0.6429, 0.25, 0.5355]], "relaxed_in": "r²SCAN", "before_relaxation": {"source": "a calculated one from the Alexandria database", "space_group": "P2_1/m", "cell": {"a": 5.636, "b": 6.013, "c": 7.264, "beta": 110.44}, "sites": [["Ca", "2e", 0.0855, 0.25, 0.3952], ["Mg", "2e", 0.0316, 0.25, 0.8726], ["Mg", "4f", 0.4854, 0.0001, 0.2107], ["Rh", "2e", 0.6464, 0.25, 0.5369]]}}, "values": {"formation_energy_eV_per_atom": -0.256, "energy_above_hull_meV_per_atom": 68, "cohesive_energy_eV_per_atom": 2.79, "band_gap_eV": 0.0, "states_at_fermi_level_per_eV_per_atom": 0.44, "unenhanced_sommerfeld_coefficient_mJ_per_K2_per_mol_of_atoms": 1.03, "density_g_per_cm3": 3.15, "volume_Å3_per_atom": 22.78, "magnetic_order": "none", "dimensions_of_bonding": 3, "is_polar": false, "nearest_neighbours_Å": {"Mg–Rh": 2.63, "Ca–Rh": 2.93}, "neighbours": {"Ca": "4 Rh (1 at 2.93, 1 at 2.97 and 2 at 3.32 Å), 10 Mg at 3.33 to 3.69 Å and 2 Ca at 3.63 Å", "Mg1": "1 Rh at 2.63 Å, 8 Mg at 3.10 to 3.59 Å and 4 Ca (2 at 3.51, 1 at 3.56 and 1 at 3.69 Å)", "Mg2": "2 Rh at 2.65 and 2.66 Å (78° apart), 6 Mg at 3.00 to 3.34 Å and 3 Ca (1 at 3.33, 1 at 3.37 and 1 at 3.49 Å)", "Rh": "5 Mg (1 at 2.63, 2 at 2.65 and 2 at 2.66 Å) and 4 Ca (1 at 2.93, 1 at 2.97 and 2 at 3.32 Å)"}, "shortest_distances_of_other_pairs_Å": {"Rh–Rh": 3.36}, "lowest_mixture_of_other_formulas": [{"formula": "CaMg2Rh", "space_group": "Pnma", "share_of_atoms": 0.673, "formation_energy_eV_per_atom": -0.385, "structure_is_by_analogy": true}, {"formula": "Mg44Rh7", "space_group": "F-43m", "share_of_atoms": 0.232, "formation_energy_eV_per_atom": -0.228, "structure_is_from": "the Materials Project"}, {"formula": "CaMg2", "space_group": "P6_3/mmc", "share_of_atoms": 0.096, "formation_energy_eV_per_atom": -0.131, "structure_is_from": "the Materials Project"}], "energy_above_that_mixture_meV_per_atom": 68}, "notes_on_the_results": {"notes": ["In a separate calculation of its elastic constants at 0 K, a strain lowered the structure's energy, so it came out mechanically unstable. These values are for it undistorted.", "No lower state came from starting with parallel or opposed spins."]}, "run_times": {"relaxation_and_ground_state": ["The learned potential PET-MAD, first guess at the structure, which DFT may not use (10 atoms): 15 s on 4 vCPUs (AMD EPYC).", "r²SCAN single point, 4 runs (10 atoms): from 11 s (150 k-points, light settings) to 17 s (48 k-points, spin-polarised) on 4 vCPUs (AMD EPYC), summing to 53 s.", "r²SCAN single point, 8 runs: from 7 s (10 atoms, 150 k-points, spin-polarised, light settings) to 15 s (20 atoms, 72 k-points, spin-polarised, light settings) on 16 vCPUs (AMD EPYC), summing to 92 s.", "r²SCAN relaxation (10 atoms, 200 k-points, 5 steps): 14 s on 16 vCPUs (AMD EPYC).", "r²SCAN single point with band energies (10 atoms, 192 k-points, bands at 303 k-points): 18 s on 16 vCPUs (AMD EPYC).", "Together these used 38 vCPU-minutes."]}}